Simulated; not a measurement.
{"formula": "LiPdGaO4", "space_group": "Imma", "property": "spin–orbit splittings at the band edges", "method": {"name": "r²SCAN with spin–orbit coupling", "program": "dft", "known_error": "In our tests on 11 semiconductors with no atom heavier than tellurium, r²SCAN's split-off energies were typically 5% under the measured ones (in Carrier and Wei, arXiv:cond-mat/0403409), while its gaps are usually too narrow, and its spin splittings have had only one test against measurement (Sakano et al., arXiv:1205.3005)."}, "notes": ["The bands, and so the gap, were made self-consistent with spin–orbit coupling, with no atom moved.", "The crystal has an inversion, which with time reversal keeps every level twofold, so no band's spins are split.", "Coordinates of k are in the reciprocal axes of the conventional cell.", "The remaining notes are on the crystal's structure and ground state.", "In our tests on compounds of Rh, Ir, Pd, Pt or Au with oxygen or a halogen, the gap in r²SCAN was typically 30 to 50% narrower than HSE06's, which may itself be too wide."], "structure": {"cell": {"a": 5.843, "b": 5.982, "c": 8.436}, "sites": [["Li", "4e", 0, 0.25, 0.6392], ["Pd", "4a", 0, 0, 0], ["Ga", "4c", 0.25, 0.25, 0.25], ["O", "8h", 0, 0.0272, 0.2376], ["O", "8i", 0.2284, 0.25, 0.0118]], "relaxed_in": "r²SCAN", "starting_structure": "a guess, made by putting other elements into another crystal's structure, and relaxing or resizing it with learned potentials"}, "values": {"r²SCAN_gap_without_the_coupling_eV": 1.62, "r²SCAN_gap_with_the_coupling_eV": 1.63, "valence_top_at": "Γ", "conduction_bottom_at": "zone-boundary point k = (0, 0, 1)", "valence_spin_splitting_meV": 0, "valence_spin_splitting_coefficient_α_eV_Å": 0, "conduction_spin_splitting_meV": 0, "conduction_spin_splitting_coefficient_α_eV_Å": 0}, "ground_state": {"method": "r²SCAN", "program": "dft", "energy_above_hull_meV_per_atom": 0, "magnetic_order": "none"}, "notes_on_the_results": {"notes": ["Without the coupling, neither edge is a threefold level that lies clear of the other bands, so no split-off energy is given."]}, "run_times": {"this_property": ["r²SCAN+SOC single point with band energies (14 atoms, 4×4×4 k-mesh, with a search for the band edges over many further k-points): 11 s on 16 vCPUs (Intel Xeon)."]}}